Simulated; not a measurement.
{"formula": "K2FeIrO6", "space_group": "Fm-3m", "property": "electric field gradients and quadrupole couplings", "method": {"name": "r²SCAN+U (U = 2.5 eV on Fe)", "program": "dft", "known_error": "In our tests on 74 crystals, none a known magnet or with a U, 83 quadrupole couplings lay typically 10% from the measured ones, but small ones can be far off, and in four salts with nearly degenerate d orbitals Fe's Mössbauer splittings were mostly 1.6 to 3 times too large."}, "notes": ["The gradients are for atoms at rest. Vzz is the tensor's principal value of largest size. A coupling is the size of eQVzz/h, for the isotope's tabulated quadrupole moment Q (Stone, IAEA, INDC(NDS)-0833, 2021).", "Spin–orbit coupling is left out, which can move the gradients at and beside Ir. In our tests it moved some heavy elements' by next to nothing, and Bi's in Bi₂Se₃ by over half.", "The gradients are those of the magnetic state, whose order, uneven filling of the orbitals or slight distortion can give a site a gradient or an asymmetry that the structure's symmetry forbids. Where it makes a site's atoms differ, the largest is given. An NQR line leaves out the hyperfine field of that order, which would split it.", "The remaining notes are on the crystal's structure and ground state.", "The magnetic orders were compared without spin–orbit coupling, which is strong on Ir, and can change which is lowest.", "r²SCAN+U can choose the wrong magnetic order, or give one to a crystal that really has none."], "caution": "Some of these results are doubtful; see the notes after them.", "values": {"sites": {"K": {"Vzz_1e21_V_per_m2": -0.05, "asymmetry": 0.0, "isotope": "39K", "quadrupole_coupling_size_MHz": 0.078, "highest_NQR_line_MHz": 0.039}, "Fe": {"Vzz_1e21_V_per_m2": 0.37, "asymmetry": 0.0}, "Ir": {"Vzz_1e21_V_per_m2": null}, "O": {"Vzz_1e21_V_per_m2": 9.04, "asymmetry": 0.04, "Vzz_axis": "along ⟨100⟩ (along its bonds to Fe and Ir)", "isotope": "17O", "quadrupole_coupling_size_MHz": 5.59, "highest_NQR_line_MHz": 1.68}}}, "structure": {"cell": {"a": 7.833}, "sites": [["K", "8c", 0.25, 0.25, 0.25], ["Fe", "4a", 0, 0, 0], ["Ir", "4b", 0.5, 0.5, 0.5], ["O", "24e", 0.2576, 0, 0]], "relaxed_in": "r²SCAN+U (U = 2.5 eV on Fe)", "starting_structure": "a calculated one from the Open Quantum Materials Database"}, "ground_state": {"method": "r²SCAN+U", "program": "dft", "energy_above_hull_meV_per_atom": 40, "magnetic_order": "antiferromagnetic"}, "notes_on_the_results": {"notes": ["In 10²¹ V/m², Vzz comes out as −2.85 (asymmetry 0.00) at Ir. That isn't given as a value, since this run lacks the harder PAW data that we use for that element.", "Among the atoms of O, Vzz lies along 6 different directions.", "By Löwdin's projections, O's p orbital along the axis of Vzz holds 1.53 electrons, and the two across it 1.72 each on average. These counts move charge from anions to cations, so they compare only between sites with like neighbours, and to about 0.03 electron. In our tests an imbalance of under 0.2 electron followed the gradient poorly.", "At K and Fe, a coarser mesh of k-points may change the gradient by up to a quarter, or by 0.04 × 10²¹ V/m² where it is small.", "The remaining notes are on the crystal's structure and ground state.", "In its magnetic order, a distortion shifts atoms by up to 0.07 Å, which is averaged out in the structure that is given.", "The electrons with a U may settle in several states, and this is the lowest that a search found in this cell.", "The crystal comes out as a metal with its U, which suits insulators: a U favours moments, and an order of charges or orbitals that would open a gap can be missed."]}, "run_times": {"this_property": ["r²SCAN+U single point with electric field gradients, 2 runs (20 atoms, spin-polarised): 77 s (392 k-points) and 2.6 min (864 k-points) on 16 vCPUs (Intel Xeon).", "r²SCAN+U single point (20 atoms, 512 k-points, spin-polarised): 2.0 min on 16 vCPUs (Intel Xeon).", "Together these used 95 vCPU-minutes."]}}